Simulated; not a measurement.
{"formula": "C5H6NO7V3", "space_group": "P2_1", "property": "electric field gradients and quadrupole couplings", "method": {"name": "r²SCAN+rVV10", "program": "dft", "known_error": "In our tests on 74 crystals, none a known magnet or with a U, 83 quadrupole couplings lay typically 10% from the measured ones, but small ones can be far off, and in four salts with nearly degenerate d orbitals Fe's Mössbauer splittings were mostly 1.6 to 3 times too large."}, "notes": ["The gradients are for atoms at rest. Vzz is the tensor's principal value of largest size. A coupling is the size of eQVzz/h, for the isotope's tabulated quadrupole moment Q (Stone, IAEA, INDC(NDS)-0833, 2021). A site's number counts its element's sites in the structure's order.", "The gradients are those of the magnetic state, whose order, uneven filling of the orbitals or slight distortion can give a site a gradient or an asymmetry that the structure's symmetry forbids. Where it makes a site's atoms differ, the largest is given. An NQR line leaves out the hyperfine field of that order, which would split it.", "Our tests had no ²H, and no ¹⁴N in a molecule. Where water or a CH₃, NH₃ or NH₄ group turns, a measured coupling is an average, and can be far smaller.", "The remaining notes are on the crystal's structure and ground state.", "Without a U, the gap in r²SCAN+rVV10 of a compound with moments on an open d shell can be several times too narrow.", "r²SCAN+rVV10 can choose the wrong magnetic order, or give one to a crystal that really has none."], "caution": "Some of these results are doubtful; see the notes after them.", "values": {"sites": {"N": {"Vzz_1e21_V_per_m2": 1.92, "asymmetry": 0.32, "isotope": "14N", "quadrupole_coupling_size_MHz": 0.948, "highest_NQR_line_MHz": 0.786}, "H1": {"Vzz_1e21_V_per_m2": 2.78, "asymmetry": 0.09, "isotope": "2H", "quadrupole_coupling_size_MHz": 0.192, "highest_NQR_line_MHz": 0.148}, "H2": {"Vzz_1e21_V_per_m2": 2.39, "asymmetry": 0.15, "isotope": "2H", "quadrupole_coupling_size_MHz": 0.165, "highest_NQR_line_MHz": 0.13}, "H3": {"Vzz_1e21_V_per_m2": 2.7, "asymmetry": 0.07, "isotope": "2H", "quadrupole_coupling_size_MHz": 0.187, "highest_NQR_line_MHz": 0.143}, "H4": {"Vzz_1e21_V_per_m2": 2.68, "asymmetry": 0.08, "isotope": "2H", "quadrupole_coupling_size_MHz": 0.185, "highest_NQR_line_MHz": 0.142}, "H5": {"Vzz_1e21_V_per_m2": 2.76, "asymmetry": 0.03, "isotope": "2H", "quadrupole_coupling_size_MHz": 0.191, "highest_NQR_line_MHz": 0.144}, "H6": {"Vzz_1e21_V_per_m2": 2.9, "asymmetry": 0.05, "isotope": "2H", "quadrupole_coupling_size_MHz": 0.2, "highest_NQR_line_MHz": 0.152}, "V1": {"Vzz_1e21_V_per_m2": -1.86, "asymmetry": 0.58, "Vzz_axis": "at 36° to its shortest bond (to O)", "isotope": "51V", "quadrupole_coupling_size_MHz": 2.33, "highest_NQR_line_MHz": 0.483}, "V2": {"Vzz_1e21_V_per_m2": 6.13, "asymmetry": 0.59, "Vzz_axis": "towards a neighbouring O", "isotope": "51V", "quadrupole_coupling_size_MHz": 7.71, "highest_NQR_line_MHz": 1.59}, "V3": {"Vzz_1e21_V_per_m2": 6.47, "asymmetry": 0.98, "isotope": "51V", "quadrupole_coupling_size_MHz": 8.14, "highest_NQR_line_MHz": 1.56}, "C1": {"Vzz_1e21_V_per_m2": -3.4, "asymmetry": 0.8}, "C2": {"Vzz_1e21_V_per_m2": 3.27, "asymmetry": 0.26}, "C3": {"Vzz_1e21_V_per_m2": -3.73, "asymmetry": 0.79}, "C4": {"Vzz_1e21_V_per_m2": 4.44, "asymmetry": 0.03}, "C5": {"Vzz_1e21_V_per_m2": 3.21, "asymmetry": 0.13}, "O1": {"Vzz_1e21_V_per_m2": 2.36, "asymmetry": 0.21, "isotope": "17O", "quadrupole_coupling_size_MHz": 1.46, "highest_NQR_line_MHz": 0.435}, "O2": {"Vzz_1e21_V_per_m2": -0.95, "asymmetry": 0.16, "isotope": "17O", "quadrupole_coupling_size_MHz": 0.59, "highest_NQR_line_MHz": 0.176}, "O3": {"Vzz_1e21_V_per_m2": -3.81, "asymmetry": 0.74, "isotope": "17O", "quadrupole_coupling_size_MHz": 2.36, "highest_NQR_line_MHz": 0.651}, "O4": {"Vzz_1e21_V_per_m2": 3.08, "asymmetry": 0.85, "isotope": "17O", "quadrupole_coupling_size_MHz": 1.91, "highest_NQR_line_MHz": 0.517}, "O5": {"Vzz_1e21_V_per_m2": -1.28, "asymmetry": 0.7, "isotope": "17O", "quadrupole_coupling_size_MHz": 0.792, "highest_NQR_line_MHz": 0.22}, "O6": {"Vzz_1e21_V_per_m2": 1.58, "asymmetry": 0.62, "isotope": "17O", "quadrupole_coupling_size_MHz": 0.98, "highest_NQR_line_MHz": 0.276}, "O7": {"Vzz_1e21_V_per_m2": -2.29, "asymmetry": 0.86, "isotope": "17O", "quadrupole_coupling_size_MHz": 1.42, "highest_NQR_line_MHz": 0.384}}}, "structure": {"cell": {"a": 7.465, "b": 6.599, "c": 9.962, "beta": 98.46}, "sites": [["N", "2a", 0.1465, 0.015, 0.1833], ["H", "2a", 0.0889, 0.3075, 0.1193], ["H", "2a", 0.0837, 0.0377, 0.2686], ["H", "2a", 0.2382, 0.2602, 0.9092], ["H", "2a", 0.2103, 0.7216, 0.2467], ["H", "2a", 0.3748, 0.9212, 0.8724], ["H", "2a", 0.3632, 0.6489, 0.0436], ["V", "2a", 0.1377, 0.0503, 0.5628], ["V", "2a", 0.2716, 0.5442, 0.6395], ["V", "2a", 0.4627, 0.3283, 0.4404], ["C", "2a", 0.1511, 0.1669, 0.0944], ["C", "2a", 0.2339, 0.1375, 0.981], ["C", "2a", 0.2222, 0.8334, 0.169], ["C", "2a", 0.3109, 0.9495, 0.9617], ["C", "2a", 0.3057, 0.7965, 0.0569], ["O", "2a", 0.0115, 0.5438, 0.5872], ["O", "2a", 0.0268, 0.061, 0.6878], ["O", "2a", 0.2768, 0.8269, 0.579], ["O", "2a", 0.2762, 0.2708, 0.561], ["O", "2a", 0.3013, 0.5322, 0.8012], ["O", "2a", 0.3617, 0.4159, 0.2998], ["O", "2a", 0.5023, 0.542, 0.5716]], "relaxed_in": "r²SCAN+rVV10", "starting_structure": "a measured one from the Crystallography Open Database"}, "ground_state": {"method": "r²SCAN+rVV10", "program": "dft", "energy_above_hull_meV_per_atom": 144, "magnetic_order": "antiferromagnetic"}, "notes_on_the_results": {"notes": ["By Löwdin's projections, V1's d orbitals hold 3.28 electrons, and dxy + dx²−y² − (dxz + dyz)/2 − dz² is −0.14, with z along the axis of Vzz; V2's d orbitals hold 3.33 electrons, and dxy + dx²−y² − (dxz + dyz)/2 − dz² is +0.21, with z along the axis of Vzz; V3's d orbitals hold 3.36 electrons, and dxy + dx²−y² − (dxz + dyz)/2 − dz² is +0.26, with z along the axis of Vzz. These counts move charge from anions to cations, so they compare only between sites with like neighbours, and to about 0.03 electron. A positive imbalance makes Vzz more positive, but uneven p orbitals, which aren't counted, often outweigh it.", "Where the asymmetry is near 1, Vzz's sign and axis say little."]}, "run_times": {"this_property": ["r²SCAN+rVV10 single point with electric field gradients (88 atoms, 50 k-points, spin-polarised): 5.1 min on 16 vCPUs (AMD EPYC).", "r²SCAN+rVV10 single point (88 atoms, 50 k-points, spin-polarised): 7.0 min on 16 vCPUs (AMD EPYC).", "Together these used 3.2 vCPU-hours."]}}